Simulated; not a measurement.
{"formula": "CaScAg4", "space_group": "Cmmm", "property": "plasma frequency and Fermi velocity", "method": {"name": "r²SCAN", "program": "The DFT code and BoltzTraP2 26.3.1", "known_error": "In our tests on 28 metals, its plasma frequencies missed the measured ones by 13% in the median and were mostly too high, most of all in the magnets Fe and FeSn, at 1.7 and 2.6 times the measured."}, "notes": ["BoltzTraP2 interpolated the bands from 290 irreducible k-points. The sums over the Fermi surface are at 300 K, without spin–orbit coupling. The plasma frequency is Drude's, unscreened. All electrons are taken to have one mean free path λ, which isn't calculated. Correlations that make electrons heavier are left out."], "values": {"plasma_frequency_eV": 4.47, "rms_fermi_velocity_1e5_m_per_s": 5.38, "resistivity_times_mean_free_path_1e-16_ohm_m2": 14.4, "lowest_plasma_frequency_eV": 4.26, "highest_plasma_frequency_eV": 4.81, "resistivity_times_mean_free_path_along_best_axis_1e-16_ohm_m2": 13.0, "resistivity_times_mean_free_path_along_worst_axis_1e-16_ohm_m2": 15.4}, "structure": {"cell": {"a": 5.136, "b": 9.127, "c": 5.126}, "sites": [["Ca", "2a", 0, 0, 0], ["Sc", "2c", 0.5, 0, 0.5], ["Ag", "4i", 0, 0.334, 0], ["Ag", "4j", 0, 0.1745, 0.5]], "relaxed_in": "r²SCAN", "starting_structure": "a calculated one from the Alexandria database"}, "ground_state": {"method": "r²SCAN", "program": "dft", "energy_above_hull_meV_per_atom": 69, "magnetic_order": "none"}, "notes_on_the_results": {"notes": ["The plasma frequency is 4.81 eV along b, 4.32 along a and 4.26 along c, with a root mean square of 4.47. On their own k-mesh, these sums have 0.53 states per eV and atom at the Fermi level.", "The resistivity times λ is 13.0 × 10⁻¹⁶ Ω m² along b, 15.0 along c and 15.4 along a, with a harmonic mean of 14.4."]}, "run_times": {"this_property": ["r²SCAN single point with band energies (6 atoms, 448 k-points, bands at 117 k-points): 14 s on 4 vCPUs (AMD EPYC).", "r²SCAN single point with band energies, 2 runs (6 atoms, 448 k-points): 8 s (bands at 290 k-points) and 10 s (bands at 320 k-points) on 16 vCPUs (AMD EPYC).", "BoltzTraP2, band interpolation and Boltzmann transport, 2 runs (6 atoms, 4 bands): 7 s (117 irreducible k-points) and 7 s (290 irreducible k-points) on 4 vCPUs (AMD EPYC).", "Together these used 6.7 vCPU-minutes."]}}